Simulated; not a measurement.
{"property": "core-level binding energies and their shifts (XPS)", "surface": "bare Rh(111)", "species": "Si2Cl6 (hexachlorodisilane), adsorbed whole. 4 of its Cl are each bonded to 1 Rh of the surface.", "structure_from": "r²SCAN+rVV10 in our DFT code relaxed it, after a search with a learned potential. It's the lowest structure found in which the adsorbate stays whole, but the search also met a lower product of a reaction. In that functional it lies at -1.08 eV from the clean slab and the free adsorbate.", "series": ["Core levels after adsorption of Si2Cl6 on the close-packed faces of bare metals, changing the metal"], "slab": "The slab was cut from the bulk crystal, with 4 atomic layers. The lowest 2 are held at the bulk's places. Here its cell has 64 Rh, 2 Si and 6 Cl in all, on 0.99 nm², which makes 1.01 of the added species per nm².", "definition": "A binding energy is the energy that takes one electron out of that atom's core shell, with the other electrons relaxed and the nuclei held, as in the main line of an X-ray photoelectron spectrum (XPS). It counts from the Fermi level. For a shift from a gas, the clean face's work function is added. A shift is this line less the other, so that a positive one is a higher binding energy. Its initial-state part is the change in the depth of the shell's Kohn–Sham level without a hole, and its final-state part is the rest, which is negative where the hole is better screened. Satellites, multiplets and vibrations are left out.", "method": "Plane-wave PAW DFT in VASP 6.6.1, in r²SCAN, RPBE and PBEsol, all on that one structure, with a cutoff of 450 eV, real-space projectors, Gaussian smearing of 0.15 eV, a Γ-centred 3×3 mesh, and the Coulomb kernel cut off across the vacuum. The PAW files are Rh, Si_GW and Cl_GW. Each energy is the difference of two self-consistent total energies, with and without the hole (ΔSCF). The hole is spherical and has no spin, and the rest of the core is frozen. The runs have no spin. The electron goes to the Fermi level. Our own classical correction, for a charge and its mirror image with the calculated dipole, takes out the repulsion of the hole's periodic images. Charges are Bader's, from critic2, and count the hole's own. They're only a rough guide to a shift, since a hole makes its atom's basin swell, and the border between two atoms of one element moves easily. So a species' gain of Bader electrons overstates what the hole draws from the slab, most of all where its atom is bonded to the surface. A bond here is a distance within about 0.4 Å of the sum of two covalent radii.", "scale": "The calculation gives only differences, so each functional is made to match one measured line of each element, which no shift depends on: Si 2p3/2 at 107.1 eV in SiH4 gas (our estimate from the 107.3 eV that Ozaki et al., 2016 give for Si 2p, which we take for the doublet's centre); Cl 2p3/2 at 207.39 eV in HCl gas (as given by Beach, 1985); Rh 3d5/2 at 307.2 eV from the Fermi level in rhodium (as given by the X-Ray Data Booklet).", "known_errors": "Our lab check was on faces of metals, clean and with atoms or small molecules. r²SCAN missed 19 measured shifts of the substrate's own top atoms by 0.07 eV on average, or 20% of their mean size (RPBE by 0.06 eV and PBEsol by 0.06 eV), and by 0.1 at most, and had the right sign in 15 of the 15 of 0.2 eV or more. It missed 34 binding energies by 0.20 eV on average, or 0.05% (RPBE by 0.26 eV and PBEsol by 0.27 eV), and by 0.7 at most. In a change of those from one species or surface to another it missed by 0.29 eV, or 23% of the changes' mean size. That met our own marks. It had no case like this one, with such a species on this sort of substrate, so these values' errors may be larger. On the molecules by which we chose the PAW files, r²SCAN's shifts differed on average from those of all-electron PySCF, whose whole core relaxes, by 0.18 eV for Si (7%; 6 molecules; 0.11 eV in the final-state part alone) and 0.09 eV for Cl (3%; 7 molecules; 0.03 eV in the final-state part alone). No all-electron calculation has tested the frozen core of Rh. In tests on Al, Cu or Ru, a line moved by 0.02 eV on average and 0.07 at most with the holes twice as far apart, at the same coverage (6 holes, in PBEsol); by 0.01 eV on average and 0.02 at most with a finer k-mesh (6 holes, in PBEsol); by 0.04 eV on average and 0.14 at most with a cutoff of 600 eV and exact projectors (6 holes, in r²SCAN). At the top of a tall species the holes' distance moved one by 0.11 eV. No thicker slab of a metal was tested. No shift of a surface species from a free molecule was checked against measurements, and such a one also has the error of the face's vacuum level. The lines are for this coverage, and include the field of the species in the other cells. In three PBEsol tests outside metals, a quarter of the coverage moved a line by 0.14 to 0.37 eV, or 14 to 27% of the species' change to the vacuum level. A line also depends on its structure: bonds 0.02 Å shorter moved one molecule's Hf 4f by 0.22 eV.", "substrate": {"about": "Its own lines are of a hole in a supercell of 64 atoms of the bulk crystal, at the slab's calculated lattice. The scales' crystals have lattices of their own, so even a pure metal's line can differ a little from the one that sets its scale.", "binding_energy_eV": {"Rh 3d5/2": {"r²SCAN": 307.22, "RPBE": 307.22, "PBEsol": 307.22}}, "clean_face's_work_function_eV": {"r²SCAN": 5.14, "RPBE": 4.97, "PBEsol": 5.29}, "work_function_with_the_species_in_r²SCAN_eV": 4.51}, "lines": [{"line": "Si 2p3/2", "atom": "Si1", "which_is": "Si in Si2Cl6, bonded to 3 Cl and Si", "atoms_like_it_with_itself": 2, "bond_lengths_ang": {"Cl": [2.06, 2.07, 2.07], "Si": [2.36]}, "height_over_the_clean_face's_outermost_heavy_atom_ang": 3.2, "binding_energy_eV": {"r²SCAN": 102.41, "RPBE": 102.21, "PBEsol": 102.21}, "shifts": [{"from": "free Si2Cl6's Si bonded to 3 Cl and Si", "eV": {"r²SCAN": -1.64, "RPBE": -1.77, "PBEsol": -1.55}, "initial-state_part_in_r²SCAN_eV": 1.07, "final-state_part_in_r²SCAN_eV": -2.71}], "in_r²SCAN": {"bader_charge_without_and_with_the_hole_e": [2.07, 1.01], "species'_gain_of_bader_electrons_with_the_hole": 0.94, "correction_for_the_hole's_images_already_included_eV": 0.0}}, {"line": "Cl 2p3/2", "atom": "Cl2", "which_is": "Cl in Si2Cl6, bonded to Si, and to Rh of the surface", "atoms_like_it_with_itself": 4, "bond_lengths_ang": {"Si": [2.07], "surface Rh": [2.5]}, "height_over_the_clean_face's_outermost_heavy_atom_ang": 2.5, "binding_energy_eV": {"r²SCAN": 200.15, "RPBE": 200.06, "PBEsol": 200.02}, "shifts": [{"from": "free Si2Cl6's Cl bonded to Si", "eV": {"r²SCAN": -1.17, "RPBE": -1.3, "PBEsol": -1.11}, "initial-state_part_in_r²SCAN_eV": 1.46, "final-state_part_in_r²SCAN_eV": -2.63}], "in_r²SCAN": {"bader_charge_without_and_with_the_hole_e": [-0.7, -0.13], "species'_gain_of_bader_electrons_with_the_hole": 0.64, "correction_for_the_hole's_images_already_included_eV": -0.01}}, {"line": "Cl 2p3/2", "atom": "Cl3", "which_is": "Cl in Si2Cl6, bonded to Si", "atoms_like_it_with_itself": 2, "bond_lengths_ang": {"Si": [2.06]}, "height_over_the_clean_face's_outermost_heavy_atom_ang": 5.2, "doubt": "The hole draws much of an electron from the slab, although it lies over 4 Å above the surface. That state may be weak in a spectrum, whose main line would then lie higher.", "binding_energy_eV": {"r²SCAN": 199.8, "RPBE": 199.71, "PBEsol": 199.67}, "shifts": [{"from": "free Si2Cl6's Cl bonded to Si", "eV": {"r²SCAN": -1.52, "RPBE": -1.65, "PBEsol": -1.46}, "initial-state_part_in_r²SCAN_eV": 0.5, "final-state_part_in_r²SCAN_eV": -2.02}], "in_r²SCAN": {"bader_charge_without_and_with_the_hole_e": [-0.72, -0.07], "species'_gain_of_bader_electrons_with_the_hole": 0.81, "correction_for_the_hole's_images_already_included_eV": -0.11}}, {"line": "Rh 3d5/2", "atom": "Rh4", "which_is": "surface Rh bonded to 9 Rh, and to Cl of the species", "atoms_like_it_with_itself": 4, "bond_lengths_ang": {"Rh": "2.67 to 2.73", "species Cl": [2.51]}, "height_over_the_clean_face's_outermost_heavy_atom_ang": 0.1, "binding_energy_eV": {"r²SCAN": 306.9, "RPBE": 306.89, "PBEsol": 306.9}, "shifts": [{"from": "the substrate's own line", "eV": {"r²SCAN": -0.32, "RPBE": -0.33, "PBEsol": -0.32}, "initial-state_part_in_r²SCAN_eV": -0.39, "final-state_part_in_r²SCAN_eV": 0.07}], "in_r²SCAN": {"bader_charge_without_and_with_the_hole_e": [0.02, -0.09], "correction_for_the_hole's_images_already_included_eV": 0.0}}], "agreement_of_the_functionals": {"shifts_whose_sign_they_agree_on": 4, "shifts_whose_sign_they_disagree_on": 0, "their_mean_span": "0.15 eV, or 13% of the shifts' mean size"}, "clean_face's_top_atoms'_binding_energies_in_r²SCAN_eV": ["Rh bonded to 9 Rh, 0.0 Å deep: 306.79", "Rh bonded to 12 Rh, 2.2 Å deep: 307.41"], "structure": {"about": "In Å, with z along the outward normal. The atoms with lines are numbered, and the rest of the species and the slab's nearest atoms follow.", "cell_ang": [[10.714, 0.0, 0.0], [-5.357, 9.279, 0.0], [0.0, 0.0, 22.0]], "atoms": ["Si1 0.00 0.00 0.00", "Cl2 -3.72 -0.19 -0.70", "Cl3 -2.51 -1.45 1.99", "Rh4 1.70 -0.61 -3.17", "Si -2.04 -1.18 0.00", "Cl -0.02 1.95 -0.71", "Cl 0.46 0.28 1.99", "Cl 1.68 -1.00 -0.70", "Cl -2.03 -3.13 -0.70", "Rh 0.34 1.76 -3.17", "Rh -2.31 -2.92 -3.17", "Rh -3.67 -0.56 -3.17", "Rh 4.37 -0.59 -3.25", "Rh 3.01 0.18 -5.37", "Rh 3.04 -2.92 -3.26", "Rh 0.37 -2.92 -3.25", "Rh 1.69 -2.13 -5.39", "Rh 0.35 0.18 -5.36", "Rh -0.99 -0.59 -3.17", "Rh 3.04 1.74 -3.25", "Rh -2.35 1.76 -3.26", "Rh 4.36 -5.20 -3.25", "Rh 5.69 1.76 -3.25", "Rh 4.38 4.03 -3.25"]}, "run_times": ["the ground state of a slab in VASP, in PBEsol and then RPBE and then r²SCAN (72 atoms): 1,269 s on 16 vCPUs (AMD EPYC).", "a core hole of a slab in VASP, in PBEsol and then RPBE and then r²SCAN, 4 runs (72 atoms): 1,742 to 2,832 s each on 16 vCPUs (AMD EPYC, Intel Xeon)."]}